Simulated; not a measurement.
{"formula": "BaCaZnP2", "space_group": "Cmc2_1", "property": "point defect", "of": {"defect": "Al on Zn's site"}, "method": {"name": "r²SCAN+rVV10 supercell at one k-point, searched from several starting structures in PBEsol, corrected for its size, and set against HSE06's band edges", "program": "VASP 6.6.1, with our DFT code for the band edges and the permittivity, and pydefect 0.10.1 for the correction"}, "notes": ["Charges from +1 to −1 were calculated, in a supercell of 50 atoms whose images lie 10.9 Å apart. There, at one mean-value k-point, away from Γ, VASP relaxed ten defect structures with PBEsol, and then, with r²SCAN+rVV10, the best at each charge that the defect held. A relaxation stops, often at its first step in the second functional, once it is predicted to gain under 4 meV more in the first or 8 meV in the second, and that gain is counted. One that runs out of steps may have up to 50 meV left. The size correction (after Kumagai and Oba) uses a static permittivity of 15.6 to 18.4 by axis.", "Only the nearest neighbours are listed, so longer bonds may be left out."], "caution": "Some of these results are doubtful; see the notes after them.", "values": {"host_band_gap_eV": 1.19, "stable_charges": [1, 0], "transition_levels": [{"charges": "+1/0", "above_valence_band_eV": 1.18, "below_conduction_band_eV": 0.02, "kind": "shallow donor"}], "formation_energy_with_fermi_level_at_valence_band_top_eV": {"+1": -0.83, "0": 0.34}, "formation_energy_with_fermi_level_in_mid_gap_eV": -0.24, "growth_for_these_energies": {"favours_the_defect": "most", "chemical_potentials_from_elements_at_0_K_eV": {"Al": -0.32, "Zn": -0.15}, "in_equilibrium_with": ["solid BaZn₁₃ from the Materials Project", "solid Ba₃AlP₃ from the Materials Project", "solid Ba₃Al₂P₄ from the Materials Project", "solid Ca₃AlP₃ (structure by analogy)"]}}, "structure": {"cell": {"a": 4.205, "b": 16.826, "c": 6.932}, "sites": [["Ba", "4a", 0, 0.2021, 0], ["Ca", "4a", 0, 0.0251, 0.2988], ["Zn", "4a", 0, 0.4114, 0.1404], ["P", "4a", 0, 0.1563, 0.5543], ["P", "4a", 0, 0.446, 0.5078]], "relaxed_in": "r²SCAN+rVV10", "starting_structure": "a calculated one from the Open Quantum Materials Database"}, "ground_state": {"method": "r²SCAN+rVV10", "program": "our DFT code", "energy_above_hull_meV_per_atom": 0, "magnetic_order": "none"}, "notes_on_the_results": {"notes": ["Aligned by the mean electrostatic potential, HSE06's valence-band top lies 0.23 eV below r²SCAN+rVV10's, and its conduction-band bottom 0.15 eV above r²SCAN+rVV10's, whose gap is 0.82 eV with the supercell's settings. Unless it is said below, a deep level stays put while those edges move, so its depth changes by that edge's shift.", "The level (+1/0) is shallow: no deeper state of its electron was found by a search that began in PBEsol, and a hydrogen-like model with a calculated band mass of 0.34 free-electron masses binds it by roughly 0.016 eV.", "At a charge of +1, it has 4 P at 2.42 to 2.51 Å, where Zn had 4 P at 2.46 to 2.61 Å.", "At a charge of −1 the extra electrons spread widely from each of the search's usual starting structures that settled in PBEsol, whose conduction band lies too low. So four distorted starting structures were relaxed again at a k-point where that band lies 0.26 eV higher. None gave a settled structure with those electrons localised in the gap. A DX centre isn't ruled out.", "With the Fermi level less than 0.83 eV above the valence-band top its energy is below zero, so it would form until it had pushed the Fermi level back.", "The remaining notes are on the crystal's structure and ground state.", "At its size, the gap in r²SCAN+rVV10 is typically 20 to 40% too narrow, by our tests, and can be under half the real one."], "on_the_method": {"known_error": "Twenty donors' levels were 0.15 eV from measured ones on average, but the seven deeper than 0.1 eV were 0.4 off and the worst 1.4; formation energies were 0.5 eV off for Schottky and Frenkel pairs, nearly all in halides, and a like calculation of neutral oxygen vacancies was 0.8 eV off."}}, "run_times": {"this_property": ["Our DFT code, r²SCAN single point, 2 runs (10 atoms): 11 s (48 k-points) and 21 s (162 k-points) on 4 vCPUs (AMD EPYC).", "Our DFT code, r²SCAN single point with band energies (10 atoms, 135 k-points, bands at 99 k-points): 15 s on 16 vCPUs (AMD EPYC).", "Our DFT code, r²SCAN single point with band energies (10 atoms, 135 k-points, bands at 8 k-points): 18 s on 4 vCPUs (AMD EPYC).", "Our DFT code, HSE06 single point (10 atoms, 80 k-points): 99 s on 16 vCPUs (AMD EPYC).", "Our DFT code, r²SCAN single point with band energies (10 atoms, 135 k-points, bands at 4 k-points): 17 s on 4 vCPUs (AMD EPYC).", "Our DFT code, r²SCAN DFPT Γ-point phonons, permittivity and Born charges with their ground state (10 atoms, 135 k-points, further k-points of its own for the field's response): 72 s on 16 vCPUs (AMD EPYC).", "pydefect, finite-size charge corrections, 9 runs: 1 to 3 s each on 4 vCPUs, summing to 17 s.", "Its runs, timed or not, include those on the perfect crystal, and any on an element, but not those behind its hull of competing phases."]}}